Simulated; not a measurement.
{"formula": "NiAsO2", "space_group": "R-3m", "property": "orbital make-up of the electronic states", "method": {"name": "r²SCAN+U (U = 2.4 eV on Ni), with Löwdin's projections of the states", "program": "our DFT code", "known_error": "In our tests on eleven compounds of Cr to Ni, VASP's U, which acts on other orbitals than our DFT code's, gave the d states 1 to 9 points more of the valence edge, in one made the lowest empty state another band's, and moved the d states' centre up by up to 0.4 eV and the anion's p down by up to 0.6 in the five where those were compared, while another choice of orbitals often changes a share by 10 to 60% of itself."}, "notes": ["Our DFT code projects the states on free atoms' orbitals, made orthogonal by Löwdin's method, and our own script averages over energy, so counts and shares are approximate.", "A shell's centre is the mean energy of the middle 80% of its filled states, over all its element's atoms, and its marks are the means around their 10% and 90% points. Its count includes its share of the bonds, so a formally empty shell has one too.", "What a shell has below the lowest energy that is counted, as in the 2s bands of N, O and F, is left out, so its count can be short.", "Energies are from the Fermi level, and states are counted down to −12 eV, or −17 for As 4s. A shell may have gaps between its marks, so its centre is a mean and needn't be a level. Weight in a distant band can pull a mark far out, and the centre too.", "The U lowers the filled states of the shell that it acts on and raises the empty ones, so these figures depend on its size.", "Densities of states are of both spins, and are converged to about 5%, except beside narrow peaks and in dips. Those at the Fermi level are averaged over about 0.1 eV, so beside a steep edge they take in its tail.", "The rest of the states lies in shells that aren't named, such as most elements' outer s, or in no orbital, as between the atoms. Most metals' empty p shells aren't projected on, so their neighbours' counts and shares take in part of that weight.", "The remaining notes are on the crystal's structure and ground state.", "r²SCAN+U can choose the wrong magnetic order, or give one to a crystal that really has none."], "caution": "The crystal's structure or ground state is in some doubt; see the notes after the results.", "structure": {"cell": {"a": 2.986, "c": 17.77}, "sites": [["Ni", "3a", 0, 0, 0], ["As", "3b", 0, 0, 0.5], ["O", "6c", 0, 0, 0.3942]], "relaxed_in": "r²SCAN+U (U = 2.4 eV on Ni)", "starting_structure": "a calculated one from the Alexandria database"}, "values": {"filled_shells": {"Ni 3d": {"electrons_per_atom": 8.2, "centre_eV": -3.18, "lower_mark_eV": -6.0, "upper_mark_eV": -1.4}, "As 4s": {"electrons_per_atom": 1.5, "centre_eV": -9.37, "lower_mark_eV": -12.3, "upper_mark_eV": -1.4}, "As 4p": {"electrons_per_atom": 2.2, "centre_eV": -4.25, "lower_mark_eV": -7.9, "upper_mark_eV": -1.0}, "O 2p": {"electrons_per_atom": 5.0, "centre_eV": -4.06, "lower_mark_eV": -7.3, "upper_mark_eV": -1.1}}, "states_at_the_fermi_level_per_eV_per_atom": 0.21, "mean_states_per_eV_per_atom_in_ranges_from_the_fermi_level": {"−1.5 to 0 eV": 0.51, "−0.3 to 0 eV": 0.23, "0 to 0.3 eV": 0.22, "0 to 1.5 eV": 0.17}, "shares_at_the_fermi_level_percent": {"O 2p": 44, "As 4p": 25, "As 4s": 16, "Ni 3d": 10, "the rest": 6}, "states_at_the_fermi_level_per_eV_per_atom_of_its_element": {"Ni 3d": 0.081, "As 4s": 0.14, "As 4p": 0.21, "O 2p": 0.19}}, "ground_state": {"method": "r²SCAN+U", "program": "our DFT code", "energy_above_hull_meV_per_atom": 308, "magnetic_order": "ferromagnetic"}, "notes_on_the_results": {"notes": ["Within 1.5 eV of the Fermi level the density of states, per eV and atom and averaged over about 0.1 eV, is highest (0.79) at −1.35 eV. Within 1.5 eV of the Fermi level it is lowest (0.13) at the upper end of that range.", "The remaining notes are on the crystal's structure and ground state.", "The electrons with a U may settle in several states, and this is the lowest that a search found in this cell.", "The crystal comes out as a metal with its U, which suits insulators: a U favours moments, and an order of charges or orbitals that would open a gap can be missed."]}, "run_times": {"this_property": ["Our DFT code, r²SCAN+U single point with density of states (4 atoms, 14×14×14 k-mesh, 26×26×26 k-mesh for the density of states, spin-polarised): 31 s on 16 vCPUs (AMD EPYC)."]}}